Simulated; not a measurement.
{"formula": "Eu3Ni4Ga4", "space_group": "I-43m", "property": "electric field gradients and quadrupole couplings", "method": {"name": "r²SCAN", "program": "our DFT code", "known_error": "In our tests on 74 crystals, none a known magnet or with a U, 83 quadrupole couplings lay typically 10% from the measured ones, but small ones can be far off, and in four salts with nearly degenerate d orbitals Fe's Mössbauer splittings were mostly 1.6 to 3 times too large."}, "notes": ["The gradients are for atoms at rest. Vzz is the tensor's principal value of largest size. A coupling is the size of eQVzz/h, for the isotope's tabulated quadrupole moment Q (Stone, IAEA, INDC(NDS)-0833, 2021).", "Spin–orbit coupling is left out, which can move the gradients at and beside Eu. In our tests it moved some heavy elements' by next to nothing, and Bi's in Bi₂Se₃ by over half.", "The gradient at Ni is less sure than the known error says. In our repeats of gradients over 0.3 × 10²¹ V/m² that passed our other checks, our DFT code's and VASP's sizes differed by over a quarter at 17 of 48 sites of Ni and 12 of 44 of Ir, against 4% of all others.", "We haven't compared a gradient at Eu with measurement, so the known error doesn't cover it.", "The gradients are those of the magnetic state, whose order, uneven filling of the orbitals or slight distortion can give a site a gradient or an asymmetry that the structure's symmetry forbids. Where it makes a site's atoms differ, the largest is given. An NQR line leaves out the hyperfine field of that order, which would split it.", "The remaining notes are on the crystal's structure and ground state.", "r²SCAN puts Eu's filled 4f levels too high, which narrows the gap of a compound of divalent Eu or closes it, and its volume can be 5% too small.", "A non-collinear magnetic order, of which none was calculated, may be lower.", "r²SCAN can choose the wrong magnetic order in a metal."], "caution": "Some of these results are doubtful; see the notes after them.", "values": {"sites": {"Eu": {"Vzz_1e21_V_per_m2": -25.9, "asymmetry": 0.05, "isotope": "151Eu", "quadrupole_coupling_size_MHz": 565, "highest_NQR_line_MHz": 169}, "Ni": {"Vzz_1e21_V_per_m2": -0.23, "asymmetry": 0.8, "isotope": "61Ni", "quadrupole_coupling_size_MHz": 0.897, "highest_NQR_line_MHz": 0.494}, "Ga": {"Vzz_1e21_V_per_m2": -9.02, "asymmetry": 0.03, "Vzz_axis": "along ⟨111⟩ (towards a neighbouring Ni)", "isotope": "69Ga", "quadrupole_coupling_size_MHz": 37.3, "highest_NQR_line_MHz": 18.7}}}, "structure": {"cell": {"a": 7.412}, "sites": [["Eu", "6b", 0, 0.5, 0.5], ["Ni", "8c", 0.121, 0.121, 0.121], ["Ga", "8c", 0.3038, 0.3038, 0.3038]], "relaxed_in": "r²SCAN", "starting_structure": "a measured one from the Crystallography Open Database"}, "ground_state": {"method": "r²SCAN", "program": "our DFT code", "energy_above_hull_meV_per_atom": 0, "magnetic_order": "antiferromagnetic", "kind_of_order_is_decided_in_this_method": false}, "notes_on_the_results": {"notes": ["Among the atoms of Ga, Vzz lies along 4 different directions.", "By Löwdin's projections, Ga's p orbital along the axis of Vzz holds 0.88 electrons, and the two across it 0.74 each on average. These counts move charge from anions to cations, so they compare only between sites with like neighbours, and to about 0.03 electron. In our tests an imbalance of under 0.2 electron followed the gradient poorly.", "At Eu and Ni, a coarser mesh of k-points may change the gradient by up to a quarter, or by 0.04 × 10²¹ V/m² where it is small.", "The remaining notes are on the crystal's structure and ground state.", "The magnetic order is undecided, since the lowest states are too close to rank with confidence."]}, "run_times": {"this_property": ["Our DFT code, r²SCAN single point with electric field gradients, 2 runs (22 atoms, spin-polarised): 74 s (256 k-points) and 2.7 min (500 k-points) on 16 vCPUs (AMD EPYC).", "Our DFT code, r²SCAN single point (22 atoms, 256 k-points, spin-polarised): 2.2 min on 16 vCPUs (AMD EPYC).", "Together these used 97 vCPU-minutes."]}}